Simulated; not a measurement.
{"formula": "Sr2Pd5Sn3", "space_group": "Ibam", "property": "plasma frequency and Fermi velocity", "method": {"name": "r²SCAN", "program": "The DFT code and BoltzTraP2 26.3.1", "known_error": "In our tests on 28 metals, its plasma frequencies missed the measured ones by 13% in the median and were mostly too high, most of all in the magnets Fe and FeSn, at 1.7 and 2.6 times the measured."}, "notes": ["BoltzTraP2 interpolated the bands from 1619 irreducible k-points. The sums over the Fermi surface are at 300 K, without spin–orbit coupling. The plasma frequency is Drude's, unscreened. All electrons are taken to have one mean free path λ, which isn't calculated. Correlations that make electrons heavier are left out."], "structure": {"cell": {"a": 11.005, "b": 12.672, "c": 6.411}, "sites": [["Sr", "8j", 0.2322, 0.1305, 0], ["Pd", "4a", 0, 0, 0.25], ["Pd", "8g", 0, 0.2821, 0.25], ["Pd", "8j", 0.1632, 0.3958, 0], ["Sn", "4b", 0.5, 0, 0.25], ["Sn", "8j", 0.1016, 0.8588, 0]], "relaxed_in": "r²SCAN", "starting_structure": "a calculated one from the Alexandria database"}, "values": {"plasma_frequency_eV": 2.97, "rms_fermi_velocity_1e5_m_per_s": 4.32, "resistivity_times_mean_free_path_1e-16_ohm_m2": 26.2, "lowest_plasma_frequency_eV": 2.53, "highest_plasma_frequency_eV": 3.3, "resistivity_times_mean_free_path_along_best_axis_1e-16_ohm_m2": 23.1, "resistivity_times_mean_free_path_along_worst_axis_1e-16_ohm_m2": 33.4}, "ground_state": {"method": "r²SCAN", "program": "dft", "energy_above_hull_meV_per_atom": 28, "magnetic_order": "none"}, "notes_on_the_results": {"notes": ["The plasma frequency is 3.30 eV along b, 3.02 along c and 2.53 along a, with a root mean square of 2.97. On their own k-mesh, these sums have 0.40 states per eV and atom at the Fermi level.", "The resistivity times λ is 23.1 × 10⁻¹⁶ Ω m² along b, 24.3 along c and 33.4 along a, with a harmonic mean of 26.2."]}, "run_times": {"this_property": ["r²SCAN single point with band energies, 11 runs (20 atoms, 96 k-points): from 32 s (bands at 38 k-points) to 3.7 min (bands at 662 k-points) on 16 vCPUs, summing to 22 min.", "BoltzTraP2, band interpolation and Boltzmann transport, 5 runs (20 atoms, 8 bands): from 2 s (38 irreducible k-points) to 17 s (1,619 irreducible k-points) on 4 vCPUs (AMD EPYC), summing to 29 s.", "Together these used 5.8 vCPU-hours."]}}